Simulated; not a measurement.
{"formula": "C11H10F2O2", "space_group": "P-1", "property": "electric field gradients and quadrupole couplings", "method": {"name": "r²SCAN+rVV10", "program": "dft", "known_error": "In our tests on 74 crystals, 83 quadrupole couplings of various elements lay typically 10% from the measured ones, and within 25% four times in five, though small ones can be far off."}, "notes": ["The gradients are for atoms at rest. Vzz is the tensor's principal value of largest size. A coupling is the size of eQVzz/h, for the isotope's tabulated quadrupole moment Q (Stone, IAEA, INDC(NDS)-0833, 2021). A site's number counts its element's sites in the structure's order.", "Our tests had no ²H. Where water or a CH₃, NH₃ or NH₄ group turns, a measured coupling is an average, and can be far smaller.", "The remaining notes are on the crystal's structure and ground state.", "In a crystal of molecules, the gap in r²SCAN+rVV10 was typically 35 to 45% narrower than by G₀W₀ in our tests."], "caution": "Some of these results are doubtful; see the notes after them.", "values": {"sites": {"C1": {"Vzz_1e21_V_per_m2": 1.83, "asymmetry": 0.86}, "C2": {"Vzz_1e21_V_per_m2": 0.97, "asymmetry": 0.98}, "C3": {"Vzz_1e21_V_per_m2": 3.83, "asymmetry": 0.32}, "C4": {"Vzz_1e21_V_per_m2": 0.98, "asymmetry": 0.31}, "C5": {"Vzz_1e21_V_per_m2": 3.58, "asymmetry": 0.92}, "C6": {"Vzz_1e21_V_per_m2": 2.88, "asymmetry": 0.27}, "C7": {"Vzz_1e21_V_per_m2": 2.72, "asymmetry": 0.18}, "C8": {"Vzz_1e21_V_per_m2": 4.26, "asymmetry": 0.74}, "C9": {"Vzz_1e21_V_per_m2": 1.71, "asymmetry": 0.48}, "C10": {"Vzz_1e21_V_per_m2": 4.1, "asymmetry": 0.89}, "C11": {"Vzz_1e21_V_per_m2": 2.86, "asymmetry": 0.26}, "H1": {"Vzz_1e21_V_per_m2": 2.83, "asymmetry": 0.03, "isotope": "2H", "quadrupole_coupling_size_MHz": 0.196, "highest_NQR_line_MHz": 0.148}, "H2": {"Vzz_1e21_V_per_m2": 2.8, "asymmetry": 0.04, "isotope": "2H", "quadrupole_coupling_size_MHz": 0.194, "highest_NQR_line_MHz": 0.147}, "H3": {"Vzz_1e21_V_per_m2": 2.75, "asymmetry": 0.03, "isotope": "2H", "quadrupole_coupling_size_MHz": 0.19, "highest_NQR_line_MHz": 0.144}, "H4": {"Vzz_1e21_V_per_m2": 2.75, "asymmetry": 0.03, "isotope": "2H", "quadrupole_coupling_size_MHz": 0.19, "highest_NQR_line_MHz": 0.144}, "H5": {"Vzz_1e21_V_per_m2": 2.86, "asymmetry": 0.09, "isotope": "2H", "quadrupole_coupling_size_MHz": 0.198, "highest_NQR_line_MHz": 0.153}, "H6": {"Vzz_1e21_V_per_m2": 2.83, "asymmetry": 0.08, "isotope": "2H", "quadrupole_coupling_size_MHz": 0.196, "highest_NQR_line_MHz": 0.151}, "H7": {"Vzz_1e21_V_per_m2": 2.78, "asymmetry": 0.03, "isotope": "2H", "quadrupole_coupling_size_MHz": 0.192, "highest_NQR_line_MHz": 0.146}, "H8": {"Vzz_1e21_V_per_m2": 2.83, "asymmetry": 0.03, "isotope": "2H", "quadrupole_coupling_size_MHz": 0.196, "highest_NQR_line_MHz": 0.148}, "H9": {"Vzz_1e21_V_per_m2": 2.86, "asymmetry": 0.08, "isotope": "2H", "quadrupole_coupling_size_MHz": 0.198, "highest_NQR_line_MHz": 0.152}, "H10": {"Vzz_1e21_V_per_m2": 2.19, "asymmetry": 0.18, "isotope": "2H", "quadrupole_coupling_size_MHz": 0.151, "highest_NQR_line_MHz": 0.12}, "O1": {"Vzz_1e21_V_per_m2": 12.3, "asymmetry": 0.17, "Vzz_axis": "at 46° to the line to its nearest atom, an H", "isotope": "17O", "quadrupole_coupling_size_MHz": 7.61, "highest_NQR_line_MHz": 2.27}, "O2": {"Vzz_1e21_V_per_m2": -12.4, "asymmetry": 0.52, "Vzz_axis": "at 86° to its shortest bond (to C)", "isotope": "17O", "quadrupole_coupling_size_MHz": 7.65, "highest_NQR_line_MHz": 2.19}, "F1": {"Vzz_1e21_V_per_m2": 27.9, "asymmetry": 0.16}, "F2": {"Vzz_1e21_V_per_m2": 27.8, "asymmetry": 0.17}}}, "structure": {"cell": {"a": 4.716, "b": 7.275, "c": 13.895, "alpha": 90.05, "beta": 79.92, "gamma": 80.69}, "sites": [["C", "2i", 0.0505, 0.2364, 0.0847], ["C", "2i", -0.0219, 0.1592, 0.6493], ["C", "2i", 0.1506, 0.2857, 0.1643], ["C", "2i", 0.1411, 0.2642, 0.5676], ["C", "2i", 0.1877, 0.6451, 0.95], ["C", "2i", 0.1883, 0.0414, 0.7023], ["C", "2i", 0.2757, 0.1091, 0.7847], ["C", "2i", 0.3176, 0.8626, 0.6686], ["C", "2i", 0.3778, 0.1744, 0.2066], ["C", "2i", 0.4698, 0.2426, 0.288], ["C", "2i", 0.5152, 0.9956, 0.1707], ["H", "2i", -0.0128, 0.3541, 0.5313], ["H", "2i", 0.0516, 0.4188, 0.2005], ["H", "2i", 0.1551, 0.9271, 0.3816], ["H", "2i", 0.1698, 0.742, 0.2984], ["H", "2i", 0.1358, 0.106, 0.0443], ["H", "2i", 0.1784, 0.2474, 0.814], ["H", "2i", 0.2782, 0.3502, 0.5967], ["H", "2i", 0.2818, 0.1664, 0.513], ["H", "2i", 0.45, 0.9372, 0.108], ["H", "2i", 0.4321, 0.6284, 0.0482], ["O", "2i", 0.265, 0.7159, 0.0271], ["O", "2i", 0.3093, 0.4925, 0.9114], ["F", "2i", 0.2361, 0.7861, 0.5918], ["F", "2i", 0.3551, 0.4134, 0.3257]], "relaxed_in": "r²SCAN+rVV10", "starting_structure": "a measured one from the Crystallography Open Database"}, "ground_state": {"method": "r²SCAN+rVV10", "program": "dft", "energy_above_hull_meV_per_atom": 220, "magnetic_order": "none"}, "notes_on_the_results": {"notes": ["By Löwdin's projections, O1's p orbital along the axis of Vzz holds 1.37 electrons, and the two across it 1.73 each on average; O2's p orbital along the axis of Vzz holds 1.80 electrons, and the two across it 1.50 each on average. These counts move charge from anions to cations, so they compare only between sites with like neighbours, and to about 0.03 electron. In our tests such counts followed large changes of a gradient, but not always those of about 10%.", "Where the asymmetry is near 1, Vzz's sign and axis say little.", "The remaining notes are on the crystal's structure and ground state.", "Its volume ends 10% smaller and its cell's c ends 8% shorter than in the measured structure from which it began. The calculation leaves out thermal and zero-point expansion."]}, "run_times": {"this_property": ["r²SCAN+rVV10 single point with electric field gradients (50 atoms, 96 k-points): 14 s on 16 vCPUs (AMD EPYC).", "r²SCAN+rVV10 single point (50 atoms, 96 k-points): 41 s on 16 vCPUs (Intel Xeon).", "Together these used 15 vCPU-minutes."]}}